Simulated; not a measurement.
{"formula": "Lu2O3", "space_group": "Ia-3", "property": "the elastic constants, and the bulk, shear and Young's moduli, in a hybrid", "method": {"name": "small strains in a hybrid, starting from the crystal as relaxed in B3LYP", "program": "dft", "run_in": "B3LYP", "as_run": ["The DFT code strained the relaxed crystal in B3LYP. Its stresses are corrected for a coarse k-mesh by runs of r²SCAN."], "in_general": "The crystal is strained slightly along each independent direction, in the hybrid that relaxed it and its own magnetic order. Each cell's atoms are relaxed on a coarse k-mesh, and r²SCAN's change of stress on a fine one corrects for that, except in a magnetic or correlated insulator, or where a strain nearly closes r²SCAN's gap. The moduli are Hill's means at 0 K. The DFT code relaxes the crystal and each strained cell's atoms, and gives the stresses. Our own scripts combine them and fit the constants."}, "notes": ["The DFT code strained the relaxed crystal in B3LYP. Its stresses are corrected for a coarse k-mesh by runs of r²SCAN."], "values": {"bulk_modulus_in_GPa": 153, "shear_modulus_in_GPa": 74, "Young's_modulus_in_GPa": 192}, "structure": {"cell": {"a": 10.472}, "sites": [["Lu", "8a", 0, 0, 0], ["Lu", "24d", 0.2829, 0, 0.25], ["O", "48e", 0.0976, 0.1414, 0.63]], "relaxed_in": "B3LYP", "starting_structure": "a published one from the Crystallography Open Database, whose coordinates are uncertain"}, "notes_on_the_results": {"notes": ["Elastic constants in GPa (atoms relaxed under strains of about 1%): C₁₁ = 239, C₁₂ = 110, C₄₄ = 82.1.", "A polycrystal, by Hill's mean: bulk modulus 153 GPa, shear modulus 74.4 GPa, Young's modulus 192 GPa, Poisson's ratio 0.29.", "Held at B3LYP's lattice and not its own, and with its atoms relaxed, r²SCAN gives a bulk modulus of 142 GPa and a shear modulus of 73.5 GPa."]}, "run_times": {"this_calculation": ["r²SCAN relaxation in a fixed cell for the elastic constants, 3 runs (40 atoms, 32 k-points, 4 steps): 20 to 34 s each on 16 vCPUs (AMD EPYC), summing to 83 s.", "B3LYP relaxation in a fixed cell for the elastic constants, 2 runs (40 atoms, 2×2×2 k-mesh, 3 steps): 60 to 72 s each on 16 vCPUs (Intel Xeon).", "r²SCAN single point for the elastic constants, 2 runs (40 atoms, 2×2×2 k-mesh): 20 s each on 4 vCPUs (AMD EPYC).", "r²SCAN single point for the elastic constants, 2 runs (40 atoms, 32 k-points): 13 to 14 s each on 16 vCPUs.", "Together these used 67 vCPU-minutes."]}}